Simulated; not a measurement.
{"formula": "Fe2B2O5", "space_group": "P-1", "property": "the gap and the moments in HISS, a hybrid with two range separations", "method": {"name": "a middle-range hybrid, starting from the crystal as relaxed in r²SCAN+U (U = 2.5 eV on Fe)", "program": "dft", "run_in": "HISS", "in_general": "HISS has exact exchange only at middle range (Lucero et al., 2012). Spin–orbit coupling and zero-point motion are left out. Allowing for those, in our tests it usually beat HSE06 in main-group semiconductors above 1.5 eV (tetrahedral ones mostly within 0.3), copper and silver halides, and wide-gap ionic crystals, though there it stays too narrow. Narrower gaps were too wide, and transition-metal oxides' by up to 3 eV. The DFT code gives the levels and the moments, and our own scripts find the band edges among them.", "caveats": ["The authors of HISS fitted its three parameters partly to the band gaps of a small set of solids, and this crystal may have been among them."]}, "notes": ["The DFT code calculated the crystal as relaxed in r²SCAN+U, with no atom moved and in its magnetic order, in HISS, which has exact exchange only at middle range, on PBE: at most 36%, where two electrons are 0.8 Å apart, and none where they meet or are far apart."], "values": {"band_gap_by_HISS_in_eV": 4.92, "excess_of_the_least_direct_gap_over_the_band_gap_by_HISS_in_eV": 0.34}, "structure": {"cell": {"a": 3.265, "b": 6.134, "c": 9.395, "alpha": 104.11, "beta": 90.67, "gamma": 91.83}, "sites": [["Fe", "2i", 0.2373, 0.3636, 0.101], ["Fe", "2i", 0.2652, 0.7908, 0.6373], ["B", "2i", 0.3038, 0.3204, 0.6454], ["B", "2i", 0.3349, 0.8748, 0.1692], ["O", "2i", 0.2139, 0.0866, 0.1792], ["O", "2i", 0.2355, 0.2728, 0.4994], ["O", "2i", 0.2556, 0.5255, 0.7387], ["O", "2i", 0.262, 0.6904, 0.0571], ["O", "2i", 0.4408, 0.1419, 0.7032]], "relaxed_in": "r²SCAN+U (U = 2.5 eV on Fe)", "starting_structure": "a calculated one from the Materials Project"}, "notes_on_the_results": {"notes": ["Band gap (HISS): 4.92 eV, indirect. The least direct gap is 5.26 eV. That is in the zone of the magnetic cell, which is twice as large as the crystal's primitive cell and folds its bands. r²SCAN+U's own gap is 2.87 eV, and its least direct gap is 3.00 eV.", "Moments in HISS: Fe1 3.45 (3.43 before), Fe2 3.45 (3.43 before) μB, with a net moment of 0.00 μB per formula unit."]}, "run_times": {"this_calculation": ["HISS single point with band energies (36 atoms, 20 k-points, bands at 6 k-points, spin-polarised): 24 min on 16 vCPUs (Intel Xeon)."]}}